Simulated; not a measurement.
{"property": "core-level binding energies and their shifts (XPS)", "surface": "bare Si₀.₅Ge₀.₅(100), with buckled dimers (p(2×2))", "species": "H2O2 (hydrogen peroxide), after a reaction on the surface. It is split into OH (bonded to the surface's Ge and Si) and OH (bonded to the surface's Si). Within the adsorbate 1 O–O bond opened. Within the slab 1 Ge–Si bond opened.", "structure_from": "r²SCAN+rVV10 in our DFT code relaxed it, after a search with a learned potential. That search was for the whole adsorbate and met this product on the way, so other products may lie lower, and the barrier to it wasn't calculated. In that functional it lies at -6.22 eV from the clean slab and the free adsorbate.", "series": ["Core levels of the products of the adsorption of oxidants on bare Si₀.₅Ge₀.₅(100), with buckled dimers (p(2×2)), changing the oxidant", "Core levels of the products of the adsorption of H2O2 on Si₀.₅Ge₀.₅(100), changing how the surface is ended"], "slab": "The slab was cut from the bulk crystal, with 7 atomic layers and an H-capped back. The lowest 2 layers and their H are held. Here its cell has 28 Si, 28 Ge, 18 H and 2 O in all, on 1.22 nm², which makes 0.82 of the added species per nm². The alloy is one random arrangement, with each layer half Ge and every dimer Si–Ge, whereas Ge gathers at a real face.", "definition": "A binding energy is the energy that takes one electron out of that atom's core shell, with the other electrons relaxed and the nuclei held, as in the main line of an X-ray photoelectron spectrum (XPS). It counts from the clean face's vacuum level, with the substrate's own lines held where they are on the clean face, as spectra are aligned in practice. A measured spectrum counts from the sample's Fermi level, and so lies several eV lower, so it's the distances between the lines here, the substrate's included, that compare with one. A shift is this line less the other, so that a positive one is a higher binding energy. Its initial-state part is the change in the depth of the shell's Kohn–Sham level without a hole, and its final-state part is the rest, which is negative where the hole is better screened. Satellites, multiplets and vibrations are left out.", "method": "Plane-wave PAW DFT in VASP 6.6.1, in r²SCAN, HSE06 and PBEsol, all on that one structure, with a cutoff of 450 eV, real-space projectors, Gaussian smearing of 0.05 eV, a shifted 2×2 mesh, and the Coulomb kernel cut off across the vacuum. The PAW files are Si_GW, Ge_d, H and O. Each energy is the difference of two self-consistent total energies, with and without the hole (ΔSCF). The hole is spherical and has no spin, and the rest of the core is frozen. The runs have no spin. The electron leaves the slab. Our own classical correction turns the thin slab, with a hole in every cell, into a thick solid with one hole. It treats the hole as a charge in a layered dielectric (after Komsa and Pasquarello, Phys. Rev. Lett. 110, 095505, 2013), whose permittivity is the slab's own answer to a field in r²SCAN. With a hole the bands' fillings are held, with few or no empty bands, so VASP's warnings of too few bands and of their order are expected. The energy is minimised until a step gains under 3 meV, or for at most 16 steps (twice, if those still gain over 30), in PBEsol from the ground state's orbitals, and then in each other functional from the last one's. That aims at the state which grows out of the ground state, though where the hole pulls an empty level down, electrons can drift into it. Ge's 3d shell is in the valence, so a hole in its 3p shell stands in for one in 3d. HSE06 took one point of that mesh, plus r²SCAN's change from there to the whole mesh. Charges are Bader's, from critic2, and count the hole's own. They're only a rough guide to a shift, since a hole makes its atom's basin swell, and the border between two atoms of one element moves easily. So a species' gain of Bader electrons overstates what the hole draws from the slab, most of all where its atom is bonded to the surface. A bond here is a distance within about 0.4 Å of the sum of two covalent radii.", "scale": "The calculation gives only differences, so each functional is made to match one measured line of each element, which no shift depends on: O 1s at 539.9 eV in H2O gas (as given by Ozaki et al., 2016); Si 2p3/2 at 107.1 eV in SiH4 gas (our estimate from the 107.3 eV that Ozaki et al., 2016 give for Si 2p, which we take for the doublet's centre); Ge 3d5/2 at 36.85 eV in GeH4 gas (our estimate from the unresolved doublet's 36.9 eV in Perry and Jolly, 1973, on a later calibration).", "known_errors": "Our lab check was on bare and ended faces of Si, Ge, diamond and SiC, small organic molecules on Si and Ge, and bare III–V faces. r²SCAN missed 31 measured shifts between two lines of one element in one sample by 0.12 eV on average, or 25% of their mean size (HSE06 by 0.12 eV and PBEsol by 0.14 eV), and by 0.6 at most, and had the right sign in 24 of the 25 of 0.2 eV or more. It missed 6 distances between lines of unlike elements by 0.17 eV on average, or 0.06% (HSE06 by 0.16 eV and PBEsol by 0.24 eV), and by 0.3 at most. In a change of those from one species or surface to another it missed by 0.23 eV, or 25% of the changes' mean size. That met our own marks. On the molecules by which we chose the PAW files, r²SCAN's shifts differed on average from those of all-electron PySCF, whose whole core relaxes, by 0.03 eV for O (2%; 8 molecules; 0.05 eV in the final-state part alone), 0.18 eV for Si (7%; 6 molecules; 0.11 eV in the final-state part alone) and 0.04 eV for Ge (1%; 5 molecules; 0.10 eV in the final-state part alone). In tests on a few insulators and semiconductors, a line moved by 0.03 eV on average and 0.16 at most with the holes twice as far apart, at the same coverage (21 holes, in PBEsol); by 0.03 eV on average and 0.10 at most with a thicker slab (9 holes, in PBEsol); by 0.01 eV on average and 0.08 at most with a finer k-mesh (15 holes, in PBEsol); by 0.03 eV on average and 0.13 at most with a cutoff of 600 eV and exact projectors (9 holes, in r²SCAN). Between our thin slabs of one compound, the distance of the substrate's own lines from each other varies by up to about 0.4 eV (0.7 in SrTiO₃). No shift of a surface species from a free molecule was checked against measurements, and such a one also has the error of the face's vacuum level. The lines are for this coverage, and include the field of the species in the other cells. In three PBEsol tests outside metals, a quarter of the coverage moved a line by 0.14 to 0.37 eV, or 14 to 27% of the species' change to the vacuum level. A line also depends on its structure: bonds 0.02 Å shorter moved one molecule's Hf 4f by 0.22 eV.", "substrate": {"about": "Its own lines are of a hole on one atom near the clean slab's middle, which is only 4 Å under its outermost atoms, moved by their initial-state shifts to the mean of that element's atoms there.", "binding_energy_eV": {"Si 2p3/2": {"r²SCAN": 104.21, "HSE06": 104.23, "PBEsol": 104.29}, "Ge 3d5/2": {"r²SCAN": 33.92, "HSE06": 33.94, "PBEsol": 33.93}}, "standard_deviation_of_those_atoms'_levels_in_r²SCAN_eV": {"Si": 0.13, "Ge": 0.08}, "electronic_permittivity_in_the_slab's_middle_in_r²SCAN": 13.7, "change_of_the_vacuum_level_from_the_clean_face's_in_r²SCAN_eV": -0.3}, "lines": [{"line": "O 1s", "atom": "O1", "which_is": "O in OH, bonded to H, and to Si and Ge of the surface", "atoms_like_it_with_itself": 1, "bond_lengths_ang": {"H": [0.97], "surface Si": [1.73], "surface Ge": [2.14]}, "height_over_the_clean_face's_outermost_heavy_atom_ang": 0.4, "binding_energy_eV": {"r²SCAN": 538.12, "HSE06": 538.02, "PBEsol": 538.04}, "shifts": [{"from": "free H2O2's O bonded to H and O", "eV": {"r²SCAN": -2.75, "HSE06": -2.88, "PBEsol": -2.93}, "initial-state_part_in_r²SCAN_eV": 0.53, "final-state_part_in_r²SCAN_eV": -3.28}], "in_r²SCAN": {"bader_charge_without_and_with_the_hole_e": [-1.45, -0.93], "species'_gain_of_bader_electrons_with_the_hole": 0.28, "correction_for_the_hole's_images_already_included_eV": 2.32}}, {"line": "O 1s", "atom": "O2", "which_is": "O in OH, bonded to H, and to Si of the surface", "atoms_like_it_with_itself": 1, "bond_lengths_ang": {"H": [0.96], "surface Si": [1.65]}, "height_over_the_clean_face's_outermost_heavy_atom_ang": 0.9, "binding_energy_eV": {"r²SCAN": 537.15, "HSE06": 537.05, "PBEsol": 537.06}, "shifts": [{"from": "free H2O2's O bonded to H and O", "eV": {"r²SCAN": -3.73, "HSE06": -3.84, "PBEsol": -3.91}, "initial-state_part_in_r²SCAN_eV": -0.77, "final-state_part_in_r²SCAN_eV": -2.96}], "in_r²SCAN": {"bader_charge_without_and_with_the_hole_e": [-1.46, -0.9], "species'_gain_of_bader_electrons_with_the_hole": 0.27, "correction_for_the_hole's_images_already_included_eV": 2.39}}, {"line": "Si 2p3/2", "atom": "Si3", "which_is": "surface Si bonded to Si and Ge, and to 2 O of the species", "atoms_like_it_with_itself": 1, "bond_lengths_ang": {"Si": [2.37], "Ge": [2.4], "species O": [1.65, 1.73]}, "height_over_the_clean_face's_outermost_heavy_atom_ang": -0.4, "binding_energy_eV": {"r²SCAN": 106.02, "HSE06": 106.02, "PBEsol": 105.93}, "shifts": [{"from": "the substrate's own line", "eV": {"r²SCAN": 1.81, "HSE06": 1.8, "PBEsol": 1.64}, "initial-state_part_in_r²SCAN_eV": 1.08, "final-state_part_in_r²SCAN_eV": 0.73}], "in_r²SCAN": {"bader_charge_without_and_with_the_hole_e": [1.51, 1.02], "correction_for_the_hole's_images_already_included_eV": 2.21}}, {"line": "Ge 3d5/2", "atom": "Ge4", "which_is": "surface Ge bonded to 2 Ge, and to O of the species", "atoms_like_it_with_itself": 1, "bond_lengths_ang": {"Ge": [2.53, 2.54], "species O": [2.14]}, "height_over_the_clean_face's_outermost_heavy_atom_ang": 0.1, "binding_energy_eV": {"r²SCAN": 34.53, "HSE06": 34.62, "PBEsol": 34.53}, "shifts": [{"from": "the substrate's own line", "eV": {"r²SCAN": 0.62, "HSE06": 0.68, "PBEsol": 0.6}, "initial-state_part_in_r²SCAN_eV": 0.38, "final-state_part_in_r²SCAN_eV": 0.24}], "in_r²SCAN": {"bader_charge_without_and_with_the_hole_e": [0.44, 0.33], "correction_for_the_hole's_images_already_included_eV": 2.19}}], "agreement_of_the_functionals": {"shifts_whose_sign_they_agree_on": 4, "shifts_whose_sign_they_disagree_on": 0, "their_mean_span": "0.15 eV, or 7% of the shifts' mean size"}, "clean_face's_top_atoms'_binding_energies_in_r²SCAN_eV": ["Ge bonded to Si and 2 Ge, 0.0 Å deep: 33.40", "Si bonded to 3 Ge, 0.9 Å deep: 104.36", "Ge bonded to 2 Si and Ge, 0.0 Å deep: 33.38", "Ge bonded to 3 Si, 0.1 Å deep: 33.32", "Si bonded to Si and 2 Ge, 0.9 Å deep: 104.31", "Si bonded to 2 Si and Ge, 0.9 Å deep: 104.28", "Ge bonded to Si and 3 Ge, 1.5 Å deep: 33.81", "Si bonded to Si and 3 Ge, 1.6 Å deep: 104.17"], "structure": {"about": "In Å, with z along the outward normal. The atoms with lines are numbered, and the rest of the species and the slab's nearest atoms follow.", "cell_ang": [[11.067, 0.0, 0.0], [0.0, 11.067, 0.0], [0.0, 0.0, 21.0]], "atoms": ["O1 0.00 0.00 0.00", "O2 -1.74 1.75 0.52", "Si3 -1.10 1.05 -0.83", "Ge4 1.50 -1.49 -0.35", "H -0.05 0.15 0.95", "H -2.41 2.44 0.44", "Si 0.23 2.53 -2.10", "Ge -2.66 -0.37 -1.97", "Ge 0.15 -2.88 -1.97", "Ge 2.82 -0.19 -2.10", "Ge -4.40 4.46 -0.49"]}, "run_times": ["the ground state of a slab in VASP, in PBEsol and then r²SCAN, with its answer to a field (76 atoms): 1,005 s on 16 vCPUs (AMD EPYC).", "the ground state of a slab in VASP, in PBEsol and then r²SCAN and then HSE06 (76 atoms): 1,191 s on 16 vCPUs (AMD EPYC).", "a core hole of a slab in VASP, in PBEsol and then r²SCAN, 4 runs (76 atoms): 275 to 520 s each on 16 vCPUs (AMD EPYC, Intel Xeon).", "a core hole of a slab in VASP, in PBEsol and then r²SCAN and then HSE06, 4 runs (76 atoms): 520 to 1,106 s each on 16 vCPUs (AMD EPYC)."]}